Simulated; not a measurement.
{"formula": "PbFeP2O7", "space_group": "P2_1/c", "property": "magnetic ground state among collinear orders", "method": {"name": "r²SCAN+U (U = 2.5 eV on Fe)", "program": "dft", "known_error": "On oxides and halides with a U in our tests, it told rightly whether a magnet has a net moment or is an antiferromagnet in 158 of 184, missed measured ordered moments by 0.3 μB on average, and gave an order to 10 of 11 that really have none. Its competing phases and elements may have used any of our builds. Put on one zero, their energies agreed within 0.13 meV per atom in nine of ten, but about one magnetic run in fifty ended in another state."}, "notes": ["The moments are spins alone, and a site's is that within a sphere whose radius is about 0.4 of its atom's shortest bond.", "The values with spin–orbit coupling rest on a further run, with no atom moved and the spins started along c. All the others leave it out.", "In our tests on oxides, the gap in r²SCAN with a U missed measured ones by 0.5 eV on average, and was about as often too wide as too narrow.", "With spin–orbit coupling a gap in r²SCAN+U is usually too narrow, so it needn't be nearer the real one than the gap without."], "caution": "Some of these results are doubtful; see the notes after them.", "structure": {"cell": {"a": 5.405, "b": 8.323, "c": 13.858, "beta": 112.07}, "sites": [["Pb", "4e", 0.0654, 0.1745, 0.2788], ["Fe", "4e", 0.4272, 0.1488, 0.6059], ["P", "4e", 0.2013, 0.6997, 0.0176], ["P", "4e", 0.413, 0.5384, 0.6629], ["O", "4e", 0.0688, 0.1708, 0.4747], ["O", "4e", 0.2015, 0.6855, 0.908], ["O", "4e", 0.2809, 0.6157, 0.5489], ["O", "4e", 0.2875, 0.0637, 0.7997], ["O", "4e", 0.2908, 0.621, 0.7331], ["O", "4e", 0.3335, 0.1376, 0.1509], ["O", "4e", 0.4203, 0.5968, 0.0963]], "relaxed_in": "r²SCAN+U (U = 2.5 eV on Fe)", "starting_structure": "a calculated one from the Materials Project"}, "values": {"magnetic_order": "antiferromagnetic", "kind_of_order_is_decided_in_this_method": true, "net_moment_μB_per_formula_unit": 0.0, "site_moments_μB": {"Fe": [3.42, -3.42]}, "with_spin_orbit": {"sizes_of_spin_moments_μB": {"Fe": 3.42}}, "without_it_on_the_same_k_points": {"sizes_of_spin_moments_μB": {"Fe": 3.42}}, "list_of_orders": [{"order": "the ground state's order (spins opposed in all of the Fe–Fe pairs at 4.14 Å, all at 5.09 Å and all at 5.61 Å)", "energy_meV_per_magnetic_atom": -1.1}, {"order": "spins opposed in none of the Fe–Fe pairs at 4.14 Å, all at 5.09 Å and all at 5.61 Å", "energy_meV_per_magnetic_atom": -1.0}, {"order": "spins opposed in all of the Fe–Fe pairs at 4.14 Å, all at 5.09 Å and half at 5.61 Å", "energy_meV_per_magnetic_atom": -0.8}, {"order": "spins opposed in none of the Fe–Fe pairs at 4.14 Å, all at 5.09 Å and half at 5.61 Å", "energy_meV_per_magnetic_atom": -0.8}, {"order": "parallel spins", "energy_meV_per_magnetic_atom": 0}]}, "ground_state": {"method": "r²SCAN+U", "program": "dft", "energy_above_hull_meV_per_atom": 0}, "notes_on_the_results": {"notes": ["By their coarse meshes of k-points, the list's energies can be several meV off.", "Spins are opposed in all of the Fe–Fe pairs at 4.14 Å and in all at 5.09 Å. The spins form alternating (001) layers, 2.7 to 3.7 Å apart.", "This is the lowest state found from 14 collinear starts. The list's distances and energies, per Fe, are from rougher runs with fewer k-points, on the structure relaxed from parallel spins. With the full k-points, and relaxed only where that promised a gain, this state lies 1.1 meV per Fe below parallel spins. Relaxing this order promised next to no gain, so its structure is the one to which the parallel start relaxed. The list leaves out further states, from −0.6 up.", "The electrons with a U may settle in several states, and this is the lowest that a search found in this cell.", "The ground state's band edges weren't searched for again with spin–orbit coupling, so its gap with that may be too wide."]}}